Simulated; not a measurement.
{"formula": "Sr2CePtO6", "space_group": "P2_1/c", "property": "relaxed structure and formation energy", "method": {"name": "r²SCAN", "program": "our DFT code", "known_error": "On oxides and halides in our tests, it missed measured formation enthalpies by 0.07 eV per atom and volumes by 1% on average. Its competing phases and elements may have used any of our builds. Put on one zero, their energies agreed within 0.13 meV per atom in nine of ten, but about one magnetic run in fifty ended in another state."}, "notes": ["A learned potential took the relaxation's first steps, and DFT finished it. No distortion of lower symmetry was looked for, except any that an order of spins or orbitals brings, so the crystal may be unstable against one.", "The values with spin–orbit coupling rest on a further run, with no atom moved. All the others leave it out. In our tests on six compounds, our DFT code and VASP differed by 0.01 eV per atom on average in the coupling's effect on the formation energy.", "The hull is built from a list of measured and predicted phases of these elements, in the same method. Most of those were relaxed by a learned potential and then loosely by DFT, which in a few left the potential's cell as it was.", "In our tests the cohesive energies of 22 transition metals missed by 0.4 eV per atom on average, and a compound carries its elements' errors in proportion.", "A label such as O1 counts that element's sites, in the structure's order.", "The formation energy is relative to fcc Sr (ferromagnetic in r²SCAN, unlike the real metal; the moments lower that metal by about 8 meV per Sr atom), fcc Ce, fcc Pt and O₂ molecules.", "Our list of phases has no other structure of this formula, so none was compared.", "In our tests on compounds of Rh, Ir, Pd, Pt or Au with oxygen or a halogen, the gap in r²SCAN was typically 30 to 50% narrower than HSE06's, which may itself be too wide.", "With spin–orbit coupling a gap in r²SCAN is usually too narrow, so it needn't be nearer the real one than the gap without."], "structure": {"cell": {"a": 5.831, "b": 5.87, "c": 10.063, "beta": 124.91}, "sites": [["Sr", "4e", 0.2611, 0.0368, 0.7519], ["Ce", "2a", 0, 0, 0], ["Pt", "2d", 0.5, 0, 0.5], ["O", "4e", 0.1867, 0.0184, 0.2626], ["O", "4e", 0.2666, 0.7028, 0.0404], ["O", "4e", 0.3401, 0.2246, 0.0397]], "relaxed_in": "r²SCAN", "before_relaxation": {"source": "a calculated one from the Alexandria database", "space_group": "P2_1/c", "cell": {"a": 5.873, "b": 5.932, "c": 10.149, "beta": 124.9}, "sites": [["Sr", "4e", 0.2613, 0.038, 0.7517], ["Ce", "2a", 0, 0, 0], ["Pt", "2d", 0.5, 0, 0.5], ["O", "4e", 0.1843, 0.0204, 0.2615], ["O", "4e", 0.2656, 0.7033, 0.0412], ["O", "4e", 0.3404, 0.2231, 0.0403]]}}, "values": {"formation_energy_eV_per_atom": -2.613, "energy_above_hull_meV_per_atom": 0, "cohesive_energy_eV_per_atom": 5.64, "band_gap_eV": 1.65, "gap_is_direct": false, "least_direct_gap_eV": 1.66, "density_g_per_cm3": 7.13, "volume_Å3_per_atom": 14.12, "magnetic_order": "none", "formation_energy_with_spin_orbit_eV_per_atom": -2.626, "band_gap_with_spin_orbit_eV": 1.44, "least_direct_gap_with_spin_orbit_eV": 1.44, "dimensions_of_bonding": 3, "is_polar": false, "nearest_neighbours_Å": {"Pt–O": 2.02, "Ce–O": 2.21, "Sr–O": 2.55}, "neighbours": {"Sr": "10 O at 2.55 to 3.32 Å [2 more O at 3.49 to 3.53 Å]", "Ce": "6 O (4 at 2.21 and 2 at 2.22 Å) [CeO₆ octahedron]", "Pt": "6 O at 2.02 Å [PtO₆ octahedron]", "O1": "1 Pt at 2.02 Å, 1 Ce at 2.21 Å and 4 Sr (2 at 2.55 to 2.66 and 2 at 3.30 to 3.32 Å)", "O2": "1 Pt at 2.02 Å, 1 Ce at 2.21 Å and 3 Sr (1 at 2.57, 1 at 2.78 and 1 at 2.95 Å)", "O3": "1 Pt at 2.02 Å, 1 Ce at 2.22 Å and 3 Sr (1 at 2.57, 1 at 2.80 and 1 at 2.88 Å)"}, "shortest_distances_of_other_pairs_Å": {"Sr–Pt": 3.4, "Sr–Ce": 3.42}, "lowest_mixture_of_other_formulas": [{"formula": "Sr4PtO6", "space_group": "R-3c", "share_of_atoms": 0.367, "formation_energy_eV_per_atom": -2.488, "structure_is_from": "the Materials Project"}, {"formula": "SrPtO3", "space_group": "Cmcm", "share_of_atoms": 0.333, "formation_energy_eV_per_atom": -1.721, "structure_is_by_analogy": true}, {"formula": "CeO2", "space_group": "Fm-3m", "share_of_atoms": 0.3, "formation_energy_eV_per_atom": -3.718, "structure_is_from": "the Materials Project"}], "energy_above_that_mixture_meV_per_atom": -11}, "notes_on_the_results": {"notes": ["Through its 10 O, Sr shares faces with 2 Sr, 2 Ce and 2 Pt, edges with 4 Sr, 2 Ce and 2 Pt, and corners with 8 Sr. Through its 6 O, Ce shares faces with 4 Sr, edges with 4 Sr, and corners with 6 Pt. Through its 6 O, Pt shares faces with 4 Sr, edges with 4 Sr, and corners with 6 Ce.", "The relaxed crystal is itself among the listed phases, one from Alexandria.", "No moments survive from a start with parallel spins.", "The band gap is indirect, from the zone-boundary point k = (0.5, 0.5, −0.5) to the zone-boundary point k = (0.5, 0, 0). The least direct gap lies at the zone-boundary point k = (0.5, 0.5, −0.5). Here k is in the reciprocal axes of the conventional cell."]}, "run_times": {"relaxation_and_ground_state": ["The learned potential PET-MAD, first guess at the structure, which DFT may not use (20 atoms): 11 s on 4 vCPUs (Intel Xeon).", "Our DFT code, r²SCAN single point, 2 runs (20 atoms): 6 s (24 k-points) and 9 s (36 k-points, spin-polarised) on 4 vCPUs (AMD EPYC).", "Our DFT code, r²SCAN single point (20 atoms, 150 k-points): 17 s on 16 vCPUs (Intel Xeon).", "Our DFT code, r²SCAN relaxation (20 atoms, 36 k-points, 6 steps): 16 s on 16 vCPUs (Intel Xeon).", "Our DFT code, r²SCAN single point with band energies, 2 runs (20 atoms, 36 k-points): 15 s (bands at 52 k-points) and 16 s (bands at 97 k-points) on 16 vCPUs (Intel Xeon).", "Our DFT code, r²SCAN+SOC single point with band energies, 2 runs (20 atoms, 24 k-points): 20 s (bands at 13 k-points) and 22 s (with a search for the band edges over many further k-points) on 16 vCPUs (Intel Xeon).", "Together these used 30 vCPU-minutes."]}}